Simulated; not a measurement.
{"formula": "RbCaNpBr6", "space_group": "P-31c", "property": "magnetic ordering temperature, exchange couplings and magnons", "method": {"name": "r²SCAN+U (U = 1 eV on Np) fit to collinear orders' energies, with a classical Monte Carlo", "program": "The DFT code and UppASD 6.0.2", "known_error": "Our tests had too few crystals with such spins to give its error."}, "notes": ["These values belong to the calculated collinear order, which may well not be the real one, and another order would have others.", "The couplings are from the energies of collinear orders, with the relaxed crystal held. 9 runs were made, in cells of up to 36 atoms. The k-meshes have 9 to 18 points.", "The remaining notes are on the crystal's structure and ground state.", "The ground state's moments on neptunium are the spins alone, without the orbital moments that spin–orbit coupling brings. The real moments on neptunium, and their order, may be quite different, or they may vanish.", "With spin–orbit coupling a gap in r²SCAN+U is usually too narrow, so it needn't be nearer the real one than the gap without.", "r²SCAN+U can choose the wrong magnetic order, or give one to a crystal that really has none."], "caution": "Some of these results are doubtful; see the notes after them.", "values": {"curie_temperature_K": null}, "structure": {"cell": {"a": 7.596, "c": 14.595}, "sites": [["Rb", "2b", 0, 0, 0], ["Ca", "2c", "1/3", "2/3", 0.25], ["Np", "2d", "2/3", "1/3", 0.25], ["Br", "12i", -0.002, 0.3689, 0.638]], "relaxed_in": "r²SCAN+U (U = 1 eV on Np)", "starting_structure": "a calculated one from the Alexandria database"}, "ground_state": {"method": "r²SCAN+U", "program": "dft", "energy_above_hull_meV_per_atom": 24, "magnetic_order": "ferromagnetic", "kind_of_order_is_decided_in_this_method": false}, "notes_on_the_results": {"notes": ["Because of the f moments of Np, none of the figures below is given as a value.", "They are fitted to E = −Σ J e·e over pairs of unit vectors, so a positive J favours parallel spins. There are 2 couplings, out to 8.5 Å, which take in those of longer bonds. The fit misses the energies by 0.00 meV per spin, where those energies span 0.02 meV per spin. The spins are Np 4.0 μB, by the orders' net moments. Spin–orbit coupling is left out, and the functional describes the f moments of Np badly, so what follows may be far from the truth.", "No coupling reaches 0.01 meV, so its spins are as good as free, and there are no values.", "The remaining notes are on the crystal's structure and ground state.", "The magnetic order is undecided, since the lowest states are too close to rank with confidence. The spins lie 7.6 Å or more apart and hardly couple, so they would be paramagnetic at all but the lowest temperatures."]}, "run_times": {"this_property": ["r²SCAN+U single point, 2 runs (18 atoms, 18 k-points, spin-polarised): 63 to 81 s each on 4 vCPUs (Intel Xeon).", "r²SCAN+U single point, 7 runs (36 atoms, spin-polarised): from 24 s to 1.8 min (both of those: 9 k-points) on 16 vCPUs, summing to 6.8 min.", "Together these used 2.0 vCPU-hours."]}}